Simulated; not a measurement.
{"formula": "Pr2O3", "space_group": "P-3m1", "property": "the gap and the moments in HISS, a hybrid with two range separations", "method": {"name": "a middle-range hybrid, starting from the crystal as relaxed in r²SCAN", "program": "dft", "run_in": "HISS", "in_general": "HISS has exact exchange only at middle range (Lucero et al., 2012). Spin–orbit coupling and zero-point motion are left out. Allowing for those, in our tests it usually beat HSE06 in main-group semiconductors above 1.5 eV (tetrahedral ones mostly within 0.3), copper and silver halides, and wide-gap ionic crystals, though there it stays too narrow. Narrower gaps were too wide, and transition-metal oxides' by up to 3 eV. The DFT code gives the levels and the moments, and our own scripts find the band edges among them.", "caveats": ["The 4f electrons of Pr are held in the core, so these bands lack their levels, some of which may really lie inside a gap.", "The authors of HISS fitted its three parameters partly to the band gaps of a small set of solids, and this crystal may have been among them.", "A structure of 1926 has it in P321. This is the accepted one, in P-3m1.", "Our PAW files hold the 4f electrons of Pr in the core, as those of a trivalent ion, so its 4f moments and levels are left out unless a method treats that shell by name."]}, "notes": ["The DFT code calculated the crystal as relaxed in r²SCAN, with no atom moved, in HISS, which has exact exchange only at middle range, on PBE: at most 36%, where two electrons are 0.8 Å apart, and none where they meet or are far apart.", "The 4f electrons of Pr are held in the core, so these bands lack their levels, some of which may really lie inside a gap."], "structure": {"cell": {"a": 3.895, "c": 6.087}, "sites": [["Pr", "2d", "1/3", "2/3", 0.2475], ["O", "1a", 0, 0, 0], ["O", "2d", "1/3", "2/3", 0.6453]], "relaxed_in": "r²SCAN", "starting_structure": "a calculated one from the Materials Project"}, "values": {"band_gap_by_HISS_in_eV": 5.88, "excess_of_the_least_direct_gap_over_the_band_gap_by_HISS_in_eV": 0.35}, "notes_on_the_results": {"notes": ["Band gap (HISS): 5.88 eV, indirect, from Γ to K. The least direct gap is 6.23 eV, at K. r²SCAN's own gap is 4.17 eV, and its least direct gap is 4.50 eV."]}, "run_times": {"this_calculation": ["HISS single point with band energies (5 atoms, 75 k-points, bands at 8 k-points): 19 s on 16 vCPUs (AMD EPYC)."]}}